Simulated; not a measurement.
{"formula": "La2NiCoO6", "space_group": "P2_1/c", "property": "Bader charges", "method": {"name": "r²SCAN+U (U = 2.4 eV on Ni and 2.3 eV on Co), with Bader's analysis of the density", "program": "our DFT code", "known_error": "In our tests on over 100 crystals, our DFT code's and VASP's mean charges of an element differed by 0.01 e in the median, and by about 0.3 e at most, in perchlorates, where our DFT code's match a calculation with all the electrons."}, "notes": ["A Bader charge is not an oxidation state: in a salt it's usually smaller, and in an alloy it also counts how the atoms share the space.", "Our own script averages the atoms' charges, and gives any maximum of the density on a bond between two like atoms of a non-metal or metalloid to those atoms.", "The remaining notes are on the crystal's structure and ground state.", "In our tests on oxides, the gap in r²SCAN with a U missed measured ones by 0.5 eV on average, and was about as often too wide as too narrow.", "r²SCAN+U can choose the wrong magnetic order, or give one to a crystal that really has none."], "values": {"mean_charges_e": {"La": 2.16, "Ni": 1.37, "Co": 1.64, "O": -1.22}, "mean_basin_volumes_Å3": {"La": 17.0, "Ni": 7.8, "Co": 6.7, "O": 11.0}}, "structure": {"cell": {"a": 5.493, "b": 5.43, "c": 9.44, "beta": 125.4}, "sites": [["La", "4e", 0.254, 0.0171, 0.7501], ["Ni", "2a", 0, 0, 0], ["Co", "2d", 0.5, 0, 0.5], ["O", "4e", 0.1931, 0.0059, 0.2571], ["O", "4e", 0.2731, 0.7242, 0.0348], ["O", "4e", 0.3124, 0.235, 0.0339]], "relaxed_in": "r²SCAN+U (U = 2.4 eV on Ni and 2.3 eV on Co)", "starting_structure": "a calculated one from the Alexandria database"}, "ground_state": {"method": "r²SCAN+U", "program": "our DFT code", "energy_above_hull_meV_per_atom": 0, "magnetic_order": "ferromagnetic"}, "run_times": {"this_property": ["Our DFT code, r²SCAN+U single point with Bader charges (20 atoms, 200 k-points, spin-polarised): 55 s on 16 vCPUs (AMD EPYC)."]}}